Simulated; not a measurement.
{"formula": "C3H8CoN2O6", "space_group": "P2_12_12_1", "property": "orbital make-up of the electronic states", "method": {"name": "r²SCAN+U+rVV10 (U = 2.3 eV on Co), with Löwdin's projections of the states", "program": "our DFT code", "known_error": "In our tests on eleven compounds of Cr to Ni, VASP's U, which acts on other orbitals than our DFT code's, gave the d states 1 to 9 points more of the valence edge, in one made the lowest empty state another band's, and moved the d states' centre up by up to 0.4 eV and the anion's p down by up to 0.6 in the five where those were compared, while another choice of orbitals often changes a share by 10 to 60% of itself."}, "notes": ["Our DFT code projects the states on free atoms' orbitals, made orthogonal by Löwdin's method, and our own script averages over energy, so counts and shares are approximate.", "A shell's centre is the mean energy of the middle 80% of its filled states, over all its element's atoms, and its marks are the means around their 10% and 90% points. Its count includes its share of the bonds, so a formally empty shell has one too.", "What a shell has below the lowest energy that is counted, as in the 2s bands of N, O and F, is left out, so its count can be short.", "Energies are from the valence-band top, and states are counted down to −12 eV. A shell may have gaps between its marks, so its centre is a mean and needn't be a level. Weight in a distant band can pull a mark far out, and the centre too.", "The U lowers the filled states of the shell that it acts on and raises the empty ones, so these figures depend on its size.", "The shares of the highest filled and the lowest empty state are means over any states that are degenerate with them. Those within 0.3 eV can differ, since a flatter band nearby can outweigh that state.", "The rest of the states lies in shells that aren't named, such as most elements' outer s, or in no orbital, as between the atoms. Most metals' empty p shells aren't projected on, so their neighbours' counts and shares take in part of that weight.", "The remaining notes are on the crystal's structure and ground state.", "In our tests on oxides, the gap in r²SCAN with a U missed measured ones by 0.5 eV on average, and was about as often too wide as too narrow.", "r²SCAN+U+rVV10 can choose the wrong magnetic order, or give one to a crystal that really has none."], "caution": "The crystal's structure or ground state is in some doubt; see the notes after the results.", "structure": {"cell": {"a": 7.223, "b": 7.933, "c": 13.816}, "sites": [["N", "4a", 0.1877, 0.2129, 0.4609], ["N", "4a", 0.2313, 0.6843, 0.0363], ["H", "4a", 0.0081, 0.9901, 0.7827], ["H", "4a", -0.0012, 0.3295, 0.0089], ["H", "4a", 0.0222, 0.9203, 0.1932], ["H", "4a", 0.087, 0.689, 0.0388], ["H", "4a", 0.2461, 0.0957, 0.4639], ["H", "4a", 0.2333, 0.2651, 0.3978], ["H", "4a", 0.2134, 0.2799, 0.6025], ["H", "4a", 0.226, 0.4379, 0.5205], ["Co", "4a", 0.2384, 0.2835, 0.836], ["C", "4a", 0.0002, 0.9791, 0.265], ["C", "4a", 0.0098, 0.0596, 0.7138], ["C", "4a", 0.0126, 0.6936, 0.5057], ["O", "4a", 0.0755, 0.4989, 0.8572], ["O", "4a", 0.0835, 0.1303, 0.9281], ["O", "4a", 0.0892, 0.9228, 0.3358], ["O", "4a", 0.0975, 0.1971, 0.7114], ["O", "4a", 0.1123, 0.5989, 0.2287], ["O", "4a", 0.123, 0.6089, 0.4542]], "relaxed_in": "r²SCAN+U+rVV10 (U = 2.3 eV on Co)", "starting_structure": "a measured one from the Crystallography Open Database"}, "values": {"filled_shells": {"N 2p": {"electrons_per_atom": 3.8, "centre_eV": -6.87, "lower_mark_eV": -9.5, "upper_mark_eV": -2.0}, "H 1s": {"electrons_per_atom": 0.6, "centre_eV": -6.92, "lower_mark_eV": -9.9, "upper_mark_eV": -1.6}, "Co 3d": {"electrons_per_atom": 7.2, "centre_eV": -1.97, "lower_mark_eV": -4.9, "upper_mark_eV": -0.1}, "C 2p": {"electrons_per_atom": 1.9, "centre_eV": -6.61, "lower_mark_eV": -9.5, "upper_mark_eV": -4.4}, "O 2p": {"electrons_per_atom": 4.8, "centre_eV": -3.85, "lower_mark_eV": -8.0, "upper_mark_eV": -1.2}}, "shares_within_0.3_eV_of_the_valence_band_top_percent": {"Co 3d": 59, "O 2p": 36, "H 1s": 2, "C 2p": 1, "the rest": 2}, "shares_within_0.3_eV_of_the_conduction_band_bottom_percent": {"Co 3d": 82, "C 2p": 10, "O 2p": 5, "the rest": 2}, "shares_of_the_highest_filled_state_percent": {"Co 3d": 62, "O 2p": 34, "H 1s": 1, "C 2p": 1, "the rest": 1}, "shares_of_the_lowest_empty_state_percent": {"Co 3d": 80, "C 2p": 12, "O 2p": 6, "the rest": 3}}, "ground_state": {"method": "r²SCAN+U+rVV10", "program": "our DFT code", "energy_above_hull_meV_per_atom": 172, "magnetic_order": "antiferromagnetic"}, "notes_on_the_results": {"notes": ["The remaining notes are on the crystal's structure and ground state.", "The electrons with a U may settle in several states, and this is the lowest that a search found in this cell."]}, "run_times": {"this_property": ["Our DFT code, r²SCAN+U+rVV10 single point with density of states (80 atoms, 48 k-points, 224-point k-mesh for the density of states, spin-polarised): 14 min on 16 vCPUs (AMD EPYC)."]}}